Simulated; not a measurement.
{"material": "amorphous SiO₂/largely crystalline HfO₂ with an oxide layer of 50% Dy and 50% V", "family": "dipole layers between amorphous silica and largely crystalline hafnia", "design": {"dopant": "Dy", "codopant": "V", "share": 50}, "added_cations_1e14_per_cm2": {"Dy": 3.63, "V": 3.63}, "method": "Learned potentials made this structure. NEP89 quenched the two films, and PET-MAD relaxed them, and then, with every mass set to 25 u, melted the middle of the stack at 5000 K, held it at 3200 K for 4.5 ps, cooled it to 1400 K in 9 ps and then to 100 K, and relaxed it. r²SCAN in our DFT code at 500 eV (PAW, Γ point, dipole correction) then relaxed it for up to 12 steps, towards 0.12 eV/Å. Atoms tagged 0 stayed where the potentials put them, and those tagged 2 moved as one body. The undoped stacks' and crystalline oxides' values were calculated beforehand in our DFT code, with the same PAW files. A threshold shift is the vacuum step of a blank, which is the same stack with a layer of HfO₂, less this stack's. The learned potential is poor for open 4f shells, so it melted Y in place of Dy, and only the DFT relaxation tells the two apart. There Dy is trivalent, with its 4f electrons held in the core, so their levels are left out of the gap.", "check_against_measurements": "This method missed its check: for six elements, differences between mean shifts were 0.32 V off, where 0.25 was allowed and predicting no change gives 0.44. That supports a large change's direction, and not its size. The other quantities are unchecked. Measured with Dy alone, in other stacks: about −0.25 V from a 1 nm cap, of which an unknown share reached the interface (Van Elshocht et al., Journal of Vacuum Science and Technology B 27, 209, 2009). No measured shift was compared for V.", "limits": "There is no silicon channel, gate metal or fixed charge, and the layer was put at the interface by hand. The potentials have no explicit long-range electrostatics. PET-MAD's energies favour large dipoles more than r²SCAN's do, so it probably exaggerates differences between layers. The slab's free faces can set its gap. The melt's height is fixed by an assumed volume for each oxide, which the added thickness mostly repeats.", "note": "This is one small glass. Its step scatters from glass to glass by 0.6 to 1.2 V, depending on the layer, so only the mean of many is a prediction. A state's shares are as our DFT code divides it among the atoms, and another division would give other shares.", "caution": "Some of these results are doubtful; see the notes after them.", "zero_of_the_shifts": "The blank only adds HfO₂ to HfO₂, which should shift nothing, yet its vacuum step lies 0.26 ± 0.05 V from that of the stack with no layer, for an unknown cause. So the zero of these shifts is unsure by about that much, and those from the blank were mostly more negative than the measured ones.", "threshold_shift_of_all_cells_V": {"mean": -0.297, "standard_error": 0.083, "cells": 126, "mean_from_the_stack_with_no_layer": -0.037}, "r2SCAN": {"vacuum_step_hafnia_less_silica_eV": 0.471, "slab_gap_eV": 1.547, "highest_filled_state_shares": {"Si": 0.0, "O": 0.94, "Hf": 0.06, "Dy": 0.0, "V": 0.0}, "lowest_empty_state_shares": {"Si": 0.01, "O": 0.28, "Hf": 0.0, "Dy": 0.02, "V": 0.69}, "threshold_shift_V": -2.255, "largest_force_left_eV_per_angstrom": 0.116, "dopants": {"Dy": {"effective_coordination_number": 5.18, "oxygen_bond_angstrom": 2.257, "share_of_its_oxygens_on_Si": 0.41, "share_of_its_oxygens_on_Hf": 0.45}, "V": {"effective_coordination_number": 4.06, "oxygen_bond_angstrom": 1.729, "share_of_its_oxygens_on_Si": 0.17, "share_of_its_oxygens_on_Hf": 0.56}}, "Si_O_Si_bridges": 44, "oxygens_on_one_Si": 8, "O_O_bonds": 0}, "structure_from_the_learned_potentials": {"cell_angstrom": [10.5, 10.5, 30.0], "elements": "Si Si Si O O Si O Si O O O O O Si O Si O Si O O O Si O O Si O O O O O Si Si Si O Si Si O Si O O O O Si O Si O O O O O Si Si O O O Si Si O O O Si O O Si O O O O O O O O O O Hf O Hf Hf Hf O O Hf O O O O O O Hf Hf O Hf Hf O O Hf Hf O O Hf Hf Hf O O O Hf O Hf O Hf Hf O O O O O Hf O O Hf O O O O O O O O O O Hf O O O O O Hf O O Hf O O O Hf Dy O O O O O O O Dy O O O O Dy V O O Dy V O O V V O", "tags": "011111111000010101011101111100100011001111100111110000000001000010010111211122221121122112212122121221212111221211121122111121211211222121222221111111111111111111111111", "positions_angstrom": [[6.223, 4.49, 6.784], [6.424, 4.31, 9.912], [8.725, 2.531, 11.189], [5.077, 3.792, 10.711], [0.285, 7.505, 10.971], [0.692, 5.93, 11.055], [0.689, 5.161, 9.641], [10.123, 4.265, 13.314], [10.137, 5.377, 12.133], [4.187, 0.811, 6.133], [7.568, 8.087, 6.235], [6.368, 3.982, 8.312], [7.666, 4.291, 6.036], [3.697, 8.418, 14.196], [9.73, 7.758, 7.716], [4.749, 2.508, 11.679], [4.166, 2.169, 8.328], [2.308, 2.713, 13.698], [9.373, 4.705, 7.97], [3.016, 2.922, 15.096], [5.91, 2.092, 12.753], [1.358, 10.28, 13.229], [4.89, 8.663, 6.588], [0.159, 9.593, 14.11], [6.51, 7.615, 14.079], [6.876, 5.866, 10.218], [6.708, 6.999, 12.578], [7.811, 8.658, 14.092], [3.679, 10.112, 8.427], [10.27, 10.38, 7.444], [6.942, 9.409, 9.216], [9.988, 9.17, 8.458], [6.169, 7.696, 7.044], [6.127, 0.39, 8.609], [6.266, 7.127, 11.039], [3.306, 7.005, 11.641], [9.416, 6.224, 5.687], [9.2, 7.764, 6.182], [9.951, 2.977, 10.236], [2.257, 5.812, 11.464], [2.794, 9.628, 13.623], [2.768, 8.363, 10.94], [1.244, 8.781, 10.654], [8.571, 9.499, 9.135], [10.389, 3.931, 8.983], [5.302, 8.801, 13.941], [8.25, 1.004, 11.26], [7.541, 3.424, 10.603], [10.007, 3.645, 18.098], [9.392, 4.666, 14.679], [9.216, 4.729, 6.34], [3.746, 9.859, 6.807], [6.428, 7.874, 8.668], [5.076, 3.48, 6.178], [2.205, 9.547, 6.266], [0.645, 10.102, 6.111], [0.906, 2.618, 6.441], [0.977, 9.071, 9.078], [0.717, 1.18, 5.639], [4.7, 6.836, 10.891], [3.995, 2.358, 6.707], [5.842, 6.102, 6.746], [2.51, 2.918, 6.315], [4.596, 0.791, 9.09], [4.635, 1.103, 10.704], [0.59, 2.769, 8.061], [10.373, 3.712, 5.764], [0.957, 10.014, 11.664], [10.183, 8.895, 5.416], [9.084, 3.071, 12.742], [6.591, 8.861, 10.792], [3.475, 7.117, 13.245], [9.797, 4.652, 22.762], [8.659, 7.256, 16.572], [9.347, 5.448, 16.801], [1.591, 8.714, 20.573], [1.048, 0.518, 23.055], [6.297, 8.426, 24.152], [2.793, 3.179, 24.155], [6.297, 9.9, 22.763], [4.991, 0.259, 20.939], [9.538, 2.176, 20.518], [6.296, 1.927, 22.57], [0.915, 0.908, 20.933], [2.64, 1.089, 19.075], [4.545, 1.883, 24.528], [1.047, 1.888, 24.528], [7.95, 5.806, 20.989], [6.249, 1.666, 20.23], [9.797, 3.181, 24.155], [2.798, 9.902, 22.769], [1.075, 10.046, 19.277], [6.294, 3.178, 24.154], [8.333, 0.701, 13.98], [1.047, 7.136, 24.528], [9.8, 8.43, 24.156], [8.134, 8.708, 17.789], [2.797, 1.93, 22.569], [7.296, 7.697, 19.235], [4.547, 0.516, 23.054], [4.544, 5.764, 23.048], [9.202, 7.367, 20.445], [6.3, 7.176, 22.566], [4.5, 8.376, 19.586], [8.043, 1.883, 24.526], [4.103, 8.694, 17.585], [5.538, 1.897, 18.234], [2.58, 2.474, 20.412], [8.048, 7.133, 24.521], [1.046, 5.769, 23.052], [6.325, 9.06, 20.536], [1.043, 4.33, 24.581], [8.058, 0.836, 20.999], [6.225, 9.198, 16.944], [9.685, 6.039, 18.804], [4.545, 4.324, 24.576], [6.219, 4.782, 20.429], [1.135, 6.042, 20.848], [9.803, 1.932, 22.571], [2.798, 8.428, 24.154], [2.25, 9.175, 17.928], [9.895, 1.065, 18.781], [8.075, 8.711, 21.328], [0.743, 3.422, 20.453], [8.045, 4.325, 24.577], [1.176, 1.723, 16.782], [9.799, 9.902, 22.768], [6.27, 5.092, 18.502], [2.595, 3.725, 18.683], [6.296, 4.65, 22.762], [2.903, 7.239, 20.423], [6.485, 1.319, 15.837], [4.548, 7.131, 24.521], [2.796, 7.179, 22.568], [9.808, 7.182, 22.569], [6.245, 6.493, 15.129], [8.046, 5.764, 23.05], [4.56, 5.904, 20.945], [2.794, 4.652, 22.766], [8.047, 0.514, 23.055], [4.549, 9.573, 24.579], [8.045, 9.574, 24.58], [1.049, 9.578, 24.585], [0.961, 5.019, 19.078], [3.343, 2.264, 17.197], [2.501, 6.409, 18.624], [1.164, 3.848, 13.47], [4.851, 6.772, 17.263], [9.005, 10.026, 16.308], [0.851, 5.388, 16.767], [4.828, 3.149, 20.522], [4.682, 4.342, 16.469], [6.782, 0.115, 12.493], [1.444, 1.333, 13.528], [9.098, 2.158, 16.087], [6.825, 10.401, 18.96], [4.252, 0.172, 16.851], [7.664, 2.959, 14.781], [10.179, 2.098, 17.357], [3.344, 2.762, 12.418], [3.315, 7.956, 15.675], [2.903, 5.803, 16.549], [5.915, 5.417, 16.853], [9.779, 8.868, 19.009], [7.686, 3.21, 20.231], [5.938, 0.517, 17.194], [9.009, 9.83, 14.68], [7.466, 4.534, 16.352]]}, "structure_after_r2SCAN": {"cell_angstrom": [10.5, 10.5, 30.0], "elements": "Si Si Si O O Si O Si O O O O O Si O Si O Si O O O Si O O Si O O O O O Si Si Si O Si Si O Si O O O O Si O Si O O O O O Si Si O O O Si Si O O O Si O O Si O O O O O O O O O O Hf O Hf Hf Hf O O Hf O O O O O O Hf Hf O Hf Hf O O Hf Hf O O Hf Hf Hf O O O Hf O Hf O Hf Hf O O O O O Hf O O Hf O O O O O O O O O O Hf O O O O O Hf O O Hf O O O Hf Dy O O O O O O O Dy O O O O Dy V O O Dy V O O V V O", "tags": "011111111000010101011101111100100011001111100111110000000001000010010111211122221121122112212122121221212111221211121122111121211211222121222221111111111111111111111111", "positions_angstrom": [[6.223, 4.49, 6.784], [6.441, 4.328, 9.905], [8.728, 2.531, 11.167], [5.1, 3.802, 10.69], [0.329, 7.516, 10.959], [0.734, 5.941, 10.997], [0.716, 5.166, 9.585], [10.153, 4.285, 13.229], [10.155, 5.363, 12.025], [4.187, 0.811, 6.133], [7.568, 8.087, 6.235], [6.368, 3.982, 8.312], [7.666, 4.291, 6.036], [3.768, 8.478, 14.08], [9.73, 7.758, 7.716], [4.766, 2.509, 11.647], [4.166, 2.169, 8.328], [2.334, 2.74, 13.622], [9.373, 4.705, 7.97], [3.102, 2.995, 14.972], [5.925, 2.113, 12.716], [1.425, 10.309, 13.188], [4.89, 8.663, 6.588], [0.302, 9.536, 14.09], [6.586, 7.67, 13.976], [6.899, 5.883, 10.161], [6.76, 6.984, 12.501], [7.852, 8.738, 13.954], [3.679, 10.112, 8.427], [10.27, 10.38, 7.444], [6.941, 9.431, 9.223], [9.988, 9.17, 8.458], [6.169, 7.696, 7.044], [6.127, 0.39, 8.609], [6.293, 7.15, 10.979], [3.339, 7.027, 11.572], [9.416, 6.224, 5.687], [9.2, 7.764, 6.182], [9.964, 2.972, 10.22], [2.3, 5.825, 11.392], [2.902, 9.705, 13.496], [2.799, 8.385, 10.878], [1.269, 8.802, 10.645], [8.571, 9.499, 9.135], [10.389, 3.931, 8.983], [5.366, 8.844, 13.794], [8.205, 1.023, 11.203], [7.576, 3.47, 10.589], [10.086, 3.771, 17.885], [9.437, 4.77, 14.562], [9.216, 4.729, 6.34], [3.746, 9.859, 6.807], [6.428, 7.874, 8.668], [5.076, 3.48, 6.178], [2.205, 9.547, 6.266], [0.645, 10.102, 6.111], [0.906, 2.618, 6.441], [0.977, 9.071, 9.078], [0.717, 1.18, 5.639], [4.73, 6.852, 10.822], [3.995, 2.358, 6.707], [5.842, 6.102, 6.746], [2.51, 2.918, 6.315], [4.596, 0.791, 9.09], [4.638, 1.105, 10.685], [0.59, 2.769, 8.061], [10.373, 3.712, 5.764], [0.985, 10.046, 11.631], [10.183, 8.895, 5.416], [9.105, 3.081, 12.704], [6.592, 8.892, 10.783], [3.507, 7.156, 13.17], [9.907, 4.78, 22.581], [8.766, 7.423, 16.379], [9.423, 5.602, 16.649], [1.691, 8.833, 20.399], [1.158, 0.644, 22.874], [6.407, 8.553, 23.971], [2.903, 3.306, 23.974], [6.407, 10.027, 22.582], [5.123, 0.37, 20.749], [9.629, 2.286, 20.348], [6.406, 2.054, 22.389], [1.022, 1.038, 20.747], [2.768, 1.21, 18.916], [4.655, 2.01, 24.346], [1.156, 2.015, 24.347], [8.065, 5.928, 20.814], [6.358, 1.767, 20.016], [9.906, 3.308, 23.974], [2.908, 10.03, 22.588], [1.174, 10.156, 19.111], [6.403, 3.305, 23.973], [8.553, 0.691, 13.846], [1.157, 7.263, 24.347], [9.91, 8.557, 23.976], [8.218, 8.834, 17.672], [2.907, 2.057, 22.388], [7.385, 7.803, 19.078], [4.656, 0.643, 22.873], [4.654, 5.891, 22.867], [9.334, 7.479, 20.294], [6.41, 7.303, 22.384], [4.582, 8.5, 19.433], [8.152, 2.01, 24.345], [4.184, 8.81, 17.455], [5.709, 1.996, 17.994], [2.656, 2.589, 20.244], [8.157, 7.26, 24.34], [1.156, 5.896, 22.871], [6.43, 9.154, 20.402], [1.152, 4.457, 24.4], [8.159, 0.934, 20.801], [6.316, 9.278, 16.741], [9.777, 6.17, 18.627], [4.655, 4.451, 24.395], [6.327, 4.887, 20.291], [1.229, 6.164, 20.666], [9.912, 2.059, 22.39], [2.907, 8.555, 23.974], [2.329, 9.292, 17.748], [10.002, 1.194, 18.593], [8.194, 8.818, 21.16], [0.815, 3.546, 20.262], [8.155, 4.452, 24.396], [1.292, 1.852, 16.632], [9.909, 10.029, 22.587], [6.397, 5.226, 18.37], [2.686, 3.848, 18.517], [6.406, 4.777, 22.582], [3.001, 7.346, 20.259], [6.565, 1.32, 15.555], [4.658, 7.258, 24.34], [2.905, 7.306, 22.387], [9.917, 7.309, 22.388], [6.302, 6.552, 15.023], [8.155, 5.892, 22.869], [4.664, 6.021, 20.764], [2.903, 4.779, 22.585], [8.156, 0.641, 22.874], [4.659, 9.7, 24.398], [8.155, 9.701, 24.399], [1.159, 9.705, 24.404], [1.048, 5.138, 18.902], [3.475, 2.38, 17.067], [2.583, 6.53, 18.448], [1.187, 3.865, 13.38], [4.938, 6.875, 17.138], [9.1, 10.167, 16.204], [0.924, 5.505, 16.593], [4.946, 3.247, 20.318], [4.761, 4.431, 16.369], [6.826, 0.134, 12.574], [1.462, 1.36, 13.502], [9.197, 2.243, 15.889], [6.934, 10.482, 18.742], [4.342, 0.268, 16.703], [7.693, 3.084, 14.715], [10.28, 2.219, 17.17], [3.335, 2.756, 12.321], [3.392, 8.04, 15.559], [2.99, 5.898, 16.402], [5.99, 5.523, 16.745], [9.879, 8.99, 18.854], [7.792, 3.317, 20.047], [6.04, 0.582, 16.976], [9.136, 9.827, 14.604], [7.556, 4.644, 16.241]]}, "notes_on_the_results": {"known_limit": "Where our DFT code holds a lanthanide's 4f shell in the core, it uses pslibrary's PAW files with an added f projector. That projector was set by agreement with VASP, so a repeat in VASP isn't wholly independent. "}, "run_times": ["melt and quench of 2 cells with the learned potential PET-MAD, 64 runs (168 atoms): 2,543 to 5,725 s each on 4 vCPUs (AMD EPYC, Intel Xeon).", "r²SCAN relaxation in our DFT code, 128 runs (168 atoms): 115 to 1,198 s each on 16 vCPUs (AMD EPYC, Intel Xeon).", "HSE06 single point in our DFT code, 4 runs (168 atoms): 693 to 1,513 s each on 16 vCPUs (AMD EPYC, Intel Xeon)."]}